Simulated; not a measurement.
{"formula": "Zr3Ru3Ge2Si", "space_group": "P-62m", "property": "surface energy and work function", "of": {"face": "(1 0 -1 0)", "termination": "Zr, with Ge at 0.45 Å beneath it as cut"}, "method": {"name": "r²SCAN on a slab", "program": "dft", "known_error": "In our r²SCAN tests, work functions were 0.2 eV too low on average and up to 0.7 (37 faces of 16 crystals), and five elements' mean surface energies within 21% of measurement; compounds' are untested."}, "notes": ["The surface stress is rough: in our test on one face of a metal, it went from 0.8 to 1.9 N/m with the mesh and the thickness.", "The cut breaks 16.0 Zr–Ge (2.75 Å), 16.0 Zr–Ru (3.01 Å), 16.0 Zr–Zr (3.55 Å) and 8.0 Ru–Ge (2.63 Å) bonds per nm², for the two new faces together.", "The slab is bare and stoichiometric. A learned potential (PET-OMat) chose its cut and starting positions, from which r²SCAN relaxed it. A reconstruction may have been missed, and no other thickness was tried."], "caution": "Some of these results are doubtful; see the notes after them.", "values": {"surface_energy_J_per_m2": 2.34, "work_function_eV": 3.92, "tensile_surface_stress_averaged_over_directions_N_per_m": 4.1, "outer_atoms_move_out_from_slab_middle_A": {"Zr": -0.18}}, "structure": {"cell": {"a": 6.771, "c": 3.684}, "sites": [["Zr", "3f", 0.4094, 0, 0], ["Ru", "3g", 0.7601, 0, 0.5], ["Ge", "2d", "1/3", "2/3", 0.5], ["Si", "1a", 0, 0, 0]], "relaxed_in": "r²SCAN", "starting_structure": "a guess, made by putting other elements into another crystal's structure, and relaxing or resizing it with learned potentials", "slab": {"atoms": 27, "thickness_A": 17.6, "surface_cell": {"a": 3.68, "b": 6.77, "gamma": 90.0}}}, "ground_state": {"method": "r²SCAN", "program": "dft", "energy_above_hull_meV_per_atom": 0, "magnetic_order": "none"}, "notes_on_the_results": {"notes": ["The final run, on a finer mesh than the relaxation's, leaves forces of up to 0.08 eV/Å, so the moves are rough."]}, "run_times": {"this_property": ["The learned potential PET-OMat, first guess at the structure, which DFT may not use (9 atoms): 7 s on 4 vCPUs (AMD EPYC).", "The learned potential PET-OMat, screening and relaxations of candidate slabs, 3 runs (at most 112 atoms): from 23 s (1 face) to 5.0 min (10 faces) on 16 vCPUs (AMD EPYC), summing to 7.0 min.", "r²SCAN relaxation in a fixed cell, 3 runs (cell with vacuum): from 57 s (27 atoms, 36 k-points, 6 steps) to 91 s (45 atoms, 25 k-points, 7 steps) on 16 vCPUs (Intel Xeon), summing to 3.8 min.", "r²SCAN single point, 3 runs (cell with vacuum): from 9 s (27 atoms, 64 k-points) to 2.1 min (45 atoms, 64 k-points) on 16 vCPUs, summing to 3.5 min.", "r²SCAN single point, 3 runs (9 atoms): from 37 s (1,152 k-points) to 2.6 min (1,664 k-points) on 4 vCPUs (Intel Xeon), summing to 5.6 min.", "Together these used 4.2 vCPU-hours.", "These runs were for 3 cuts of its faces together."]}}